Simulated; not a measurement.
{"formula": "KLiWF6", "space_group": "C2/c", "property": "relaxed structure and formation energy", "method": {"name": "r²SCAN+U (U = 3 eV on W)", "program": "dft", "known_error": "On oxides and halides with a U in our tests, it missed measured formation enthalpies by 0.03 eV per atom and volumes by 1% on average. Its competing phases and elements may have used any of our builds. Put on one zero, their energies agreed within 0.13 meV per atom in nine of ten, but about one magnetic run in fifty ended in another state."}, "notes": ["A learned potential took the relaxation's first steps, and DFT finished it. No distortion of lower symmetry was looked for, except any that an order of spins or orbitals brings, so the crystal may be unstable against one.", "The values with spin–orbit coupling rest on a further run, with no atom moved and the spins started along c. All the others leave it out.", "The hull is built from a list of measured and predicted phases of these elements, in the same method. Most of those were relaxed by a learned potential and then loosely by DFT, which in a few left the potential's cell as it was.", "The energies of the metals with a U, and of O₂, F₂ and Cl₂, each have a shift that is fitted to measured formation enthalpies.", "In our tests on fluorides of Cr and Co, the method favoured the metal's higher valence by about 0.2 eV per metal atom, which bears on the energy above the hull.", "A label such as F1 counts that element's sites, in the structure's order.", "The formation energy is relative to bcc K, bcc Li, W's fitted energy and F₂'s fitted energy.", "Our list of phases has no other structure of this formula, so none was compared.", "The formation energy isn't corrected for spin–orbit coupling.", "The gap in r²SCAN+U may be too narrow, but a U on Mo or W can also open a gap in a crystal that is really a metal.", "The magnetic orders were compared without spin–orbit coupling, which is strong on W, and can change which is lowest.", "r²SCAN+U can choose the wrong magnetic order, or give one to a crystal that really has none.", "With a U, an order of the d orbitals can distort a crystal far more than it really does."], "caution": "Some of these results are doubtful; see the notes after them.", "values": {"formation_energy_eV_per_atom": -2.945, "energy_above_hull_meV_per_atom": 19, "band_gap_eV": 2.41, "gap_is_direct": false, "least_direct_gap_eV": 2.44, "density_g_per_cm3": 4.06, "volume_Å3_per_atom": 15.63, "magnetic_order": "ferromagnetic", "kind_of_order_is_decided_in_this_method": false, "net_moment_μB_per_formula_unit": 2.0, "band_gap_with_spin_orbit_eV": 2.42, "dimensions_of_bonding": 3, "is_polar": false, "nearest_neighbours_Å": {"W–F": 1.95, "Li–F": 1.97, "K–F": 2.62}, "neighbours": {"K": "6 F (2 at 2.62, 2 at 2.66 and 2 at 2.68 Å) [KF₆ octahedron, angles 79 to 101°]", "Li": "6 F (2 at 1.97, 2 at 2.05 and 2 at 2.08 Å) [LiF₆ octahedron, angles 77 to 96°]", "W": "6 F (2 at 1.95, 2 at 1.97 and 2 at 2.02 Å) [WF₆ octahedron, angles 81 to 99°]", "F1": "1 W at 1.97 Å, 1 Li at 2.05 Å and 1 K at 2.66 Å", "F2": "1 W at 1.95 Å, 1 Li at 2.08 Å and 1 K at 2.68 Å", "F3": "1 Li at 1.97 Å, 1 W at 2.02 Å and 1 K at 2.62 Å"}, "shortest_distances_of_other_pairs_Å": {"Li–W": 3.08}, "lowest_mixture_of_other_formulas": [{"formula": "K2WF7", "space_group": "P2_1/c", "share_of_atoms": 0.556, "formation_energy_eV_per_atom": -3.019, "structure_is_by_analogy": true}, {"formula": "Li2WF6", "space_group": "P4_2/mnm", "share_of_atoms": 0.375, "formation_energy_eV_per_atom": -2.96, "structure_is_by_analogy": true}, {"formula": "LiF", "space_group": "Fm-3m", "share_of_atoms": 0.056, "formation_energy_eV_per_atom": -3.182, "structure_is_from": "the Materials Project"}, {"formula": "W", "share_of_atoms": 0.014}], "energy_above_that_mixture_meV_per_atom": 19}, "structure": {"cell": {"a": 5.464, "b": 9.054, "c": 11.376, "beta": 90.94}, "sites": [["K", "4a", 0, 0, 0], ["Li", "4e", 0, 0.3215, 0.25], ["W", "4e", 0, 0.6643, 0.25], ["F", "8f", 0.137, 0.4981, 0.342], ["F", "8f", 0.1831, 0.1954, 0.8478], ["F", "8f", 0.1888, 0.1757, 0.3426]], "relaxed_in": "r²SCAN+U (U = 3 eV on W)", "before_relaxation": {"source": "a calculated one from the Alexandria database", "space_group": "P-31c", "cell": {"a": 5.436, "c": 11.686}, "sites": [["K", "2b", 0, 0, 0], ["Li", "2c", "1/3", "2/3", 0.25], ["W", "2d", "2/3", "1/3", 0.25], ["F", "12i", 0.0134, 0.3733, 0.6527]]}}, "notes_on_the_results": {"notes": ["The lowest orders that were compared lie within 1 meV per magnetic atom of each other, so in this method the crystal would order only below about 10 K, if at all, unless other pairs of spins couple more strongly.", "The crystal's relaxation began in space group P-31c with 18 atoms in the primitive cell, and didn't keep that symmetry.", "Through its 6 F, Li shares edges with 3 W. Through its 6 F, W shares edges with 3 Li. That count leaves out K.", "The lowest calculated mixture of competing phases rests on the fitted energy of W, with which that metal's compounds are usually off by 0.1 eV for each of its atoms, and seldom by over 0.3. Alloys and other metal-rich compounds of W are left out in r²SCAN+U, and one of them might lower the mixture.", "The magnetic order is undecided, since the lowest states are too close to rank with confidence.", "Occupations of the d shells' natural orbitals, out of 1 for each spin, with U = 3 eV on W: W, majority 0.98 × 2, 0.28, 0.26, 0.20 and minority 0.26, 0.25, 0.17, 0.14, 0.13.", "The electrons with a U may settle in several states, and this is the lowest that a search found in this cell. The orbitals with a U have less symmetry than the starting structure, and the atoms were free to follow.", "The band gap is indirect, from Γ to the zone-boundary point k = (0, 1, 0). Both edges of the gap belong to the majority spin. The least direct gap within one spin lies at Γ. Here k is in the reciprocal axes of the conventional cell."]}, "run_times": {"relaxation_and_ground_state": ["The learned potential PET-MAD, first guess at the structure, which DFT may not use (18 atoms): 10 s on 4 vCPUs (Intel Xeon).", "r²SCAN+U single point (18 atoms, 48 k-points, spin-polarised): 36 s on 4 vCPUs (Intel Xeon).", "r²SCAN+U search for the lowest filling of the orbitals, 3 runs (18 atoms, 12 k-points, spin-polarised, light settings): 10 s to 3.6 min each on 4 vCPUs, summing to 5.8 min.", "r²SCAN+U single point, 16 runs (18 atoms): from 4 s (24 k-points, light settings) to 67 s (48 k-points, spin-polarised) on 4 vCPUs, summing to 6.6 min.", "r²SCAN+U single point, 10 runs (spin-polarised): from 7 s (36 atoms, 18 k-points, light settings) to 48 s (18 atoms, 147 k-points) on 16 vCPUs, summing to 2.5 min.", "r²SCAN+U relaxation, 2 runs (18 atoms, spin-polarised): 9 s (30 k-points, 7 steps) and 14 s (48 k-points, 9 steps) on 16 vCPUs (AMD EPYC).", "r²SCAN+U single point with band energies, 3 runs (18 atoms, spin-polarised): from 10 s (24 k-points, bands at 16 k-points) to 23 s (147 k-points, bands at 10 k-points) on 16 vCPUs (Intel Xeon), summing to 55 s.", "r²SCAN+U+SOC single point with band energies (18 atoms, 24 k-points, bands at 16 k-points): 10 s on 16 vCPUs (AMD EPYC).", "Together these used 1.9 vCPU-hours."]}}